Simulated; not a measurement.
{"formula": "MgPd3", "space_group": "Pm-3m", "property": "shifts of the vibrations at Γ with pressure", "method": {"name": "harmonic modes at Γ, from force constants by perturbation theory in r²SCAN, in cells with 2% less and more volume, with the shape and atoms relaxed", "program": "The DFT code, with our own scripts for the modes and their slopes", "known_error": "In our only test on a metal, Sb, the slope was nearly twice the measured one, while in 14 insulators without moments, half of 62 measured slopes, all under 10 cm⁻¹ per GPa, were met within 0.4."}, "notes": ["A Grüneisen parameter is −d ln ν/d ln V, and a slope is that times the frequency over the bulk modulus, both at zero pressure and 0 K.", "In our tests, two codes' Grüneisen parameters differed by up to 0.15 for lines above 170 cm⁻¹, and mostly by up to 0.4 for those from 90 to 150, and none under 90 was compared. For a line near 90 cm⁻¹ that pressure softens fast, they were −5.9 and −4.4.", "In our tests on 20 non-magnetic metals in r²SCAN, 1.5 times the k-points along each axis changed the highest line's Grüneisen parameter by 3% or less in 18, and by 10 and 14% in the other two.", "The k-points can move a metal's low modes far: in our tests a denser mesh raised one by half in one metal, and made a large imaginary one real in another.", "The remaining notes are on the crystal's structure and ground state.", "A real form can lie above another if it is made at high pressure or temperature. DFT can also misrank two forms, as r²SCAN puts rutile above anatase, and hcp Co above bcc."], "caution": "Some of these results are doubtful; see the notes after them.", "values": {"highest_mode_slope_cm-1_per_GPa": 3.9, "highest_mode_gruneisen_parameter": 2.22, "least_gruneisen_parameter_of_modes_from_50_cm-1": 2.1, "modes": [{"frequency_cm-1": 133, "symmetry": "T2u", "allowed_in": "neither Raman nor infrared", "gruneisen_parameter": 2.1, "slope_cm-1_per_GPa": 1.9, "kinetic_energy_and_motion": "Pd 100%"}, {"frequency_cm-1": 175, "symmetry": "T1u", "allowed_in": "infrared", "gruneisen_parameter": 2.38, "slope_cm-1_per_GPa": 2.9, "kinetic_energy_and_motion": "Pd 80%, Mg 20%"}, {"frequency_cm-1": 252, "symmetry": "T1u", "allowed_in": "infrared", "gruneisen_parameter": 2.22, "slope_cm-1_per_GPa": 3.9, "kinetic_energy_and_motion": "Mg 73%, Pd 27%"}], "bulk_modulus_GPa": 143}, "structure": {"cell": {"a": 3.931}, "sites": [["Mg", "1a", 0, 0, 0], ["Pd", "3c", 0, 0.5, 0.5]], "relaxed_in": "r²SCAN", "starting_structure": "a calculated one from the Materials Project"}, "ground_state": {"method": "r²SCAN", "program": "dft", "energy_above_hull_meV_per_atom": 8, "magnetic_order": "none"}, "notes_on_the_results": {"notes": ["If it's really a metal, free electrons largely hide the infrared lines.", "A separate calculation of its harmonic spectrum, by frozen waves, found no imaginary mode at its own wavevectors.", "The remaining notes are on the crystal's structure and ground state.", "The crystal lies 8 meV per atom above another structure of this formula, one from the Materials Project in space group I4/mmm."]}, "run_times": {"this_property": ["r²SCAN relaxation in a fixed cell, 3 runs (4 atoms, 3,456 k-points, 1 step): 15 to 21 s each on 4 vCPUs (Intel Xeon), summing to 57 s.", "r²SCAN DFPT Γ-point phonons with their ground state, 3 runs (4 atoms, 3,456 k-points): 2.6 to 3.3 min each on 16 vCPUs (Intel Xeon), summing to 9.2 min.", "Together these used 2.5 vCPU-hours."]}}